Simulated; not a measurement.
{"series": "Ions by the loss of NH3 from M(CO)4(NH3), in the gas", "what_changes": "the central atom, M", "about": "These values are gathered from the members' own records, and the series may have further members that aren't given here. A pair of members is compared in the methods that have both. The methods disagree on it if two put it in opposite orders, each by more than any stated margin, and it's otherwise too close to tell if one is within that margin. Signs are counted likewise. A percentage is null where the mean size is within the margin. Agreement between methods doesn't show that they're right.", "quantities": [{"quantity": "the threshold at 0 K of dissociative ionisation, in eV", "methods_and_checks": ["A threshold is the least energy that an electron has to bring for the parts at rest, with no barrier or resonance calculated, and a negative one means that the step gives out energy. Single points in PySCF, in a triple-zeta basis with diffuse functions (quadruple zeta for CCSD(T)), on ωB97X-D3(BJ) structures, with a shared spin–orbit shift and, unless the value is vertical, zero-point energy. A member may never have been made. Each ion has the lowest form that any start reached. Other isomers weren't searched for, and may lie lower. The check that follows covers only the members that are marked as within it. On 16 measured thresholds of dissociative ionisation (of halomethanes, three hydrides and three carbonyls), ωB97M-V is off by a mean of 0.25 eV (2.1%), which passes the limit of 3% that was set beforehand, as do its trends."], "members": [{"member": "e⁻ + Cr(CO)4(NH3) → Cr(CO)4⁺ + NH3 + 2 e⁻", "note": "The methods disagree on the spin of Cr(CO)4⁺: the quartet is lower in PBE0-D3(BJ) and r²SCAN-D4, by up to 0.15 eV. The relaxed Cr(CO)4⁺ is taken as the sextet in every method. ωB97M-V lies 0.73 eV outside the other functionals' range for this value, so the main value is unsure. In smaller compounds of transition metals where it did so, CCSD(T) usually lay towards the others.", "ωB97M-V": 7.53, "PBE0-D3(BJ)": 8.26, "r²SCAN-D4": 9.12, "B2GP-PLYP-D3(BJ)": 9.48}, {"member": "e⁻ + W(CO)4(NH3) → W(CO)4⁺ + NH3 + 2 e⁻", "note": "ωB97M-V lies 0.43 eV outside the other functionals' range for this value, so the main value is unsure. In smaller compounds of transition metals where it did so, CCSD(T) usually lay towards the others.", "ωB97M-V": 9.34, "PBE0-D3(BJ)": 9.77, "r²SCAN-D4": 9.92, "B2GP-PLYP-D3(BJ)": 9.92}, {"member": "e⁻ + Fe(CO)4(NH3) → Fe(CO)4⁺ + NH3 + 2 e⁻", "note": "The methods disagree on the spin of Fe(CO)4⁺: the quartet is lower in ωB97M-V, by up to 0.05 eV. The relaxed Fe(CO)4⁺ is taken as the doublet in every method. ωB97M-V lies 0.37 eV outside the other functionals' range for this value, so the main value is unsure. In smaller compounds of transition metals where it did so, CCSD(T) usually lay towards the others. Its own record has more doubts.", "ωB97M-V": 7.83, "PBE0-D3(BJ)": 8.21, "r²SCAN-D4": 8.88, "B2GP-PLYP-D3(BJ)": 9.84}, {"member": "e⁻ + Ru(CO)4(NH3) → Ru(CO)4⁺ + NH3 + 2 e⁻", "note": "ωB97M-V lies 0.36 eV outside the other functionals' range for this value, so the main value is unsure. In smaller compounds of transition metals where it did so, CCSD(T) usually lay towards the others.", "ωB97M-V": 8.03, "PBE0-D3(BJ)": 8.38, "r²SCAN-D4": 8.68, "B2GP-PLYP-D3(BJ)": 8.71}], "agreement": {"margin": 0.05, "all methods": {"on_each_member's_sign": {"agree": 4, "disagree": 0}, "on_each_pair's_order": {"agree": 3, "disagree": 3}}, "PBE0-D3(BJ) against ωB97M-V": {"on_each_member's_sign": {"agree": 4, "disagree": 0}, "on_each_pair's_order": {"agree": 5, "disagree": 0, "too_close_to_tell": 1}, "mean_difference": 0.473, "mean_absolute_difference_as_percent_of_the_mean_size": 5.8, "mean_absolute_difference_in_changes_between_members_as_percent_of_their_mean_size": 21.1}, "r²SCAN-D4 against ωB97M-V": {"on_each_member's_sign": {"agree": 4, "disagree": 0}, "on_each_pair's_order": {"agree": 3, "disagree": 3}, "mean_difference": 0.968, "mean_absolute_difference_as_percent_of_the_mean_size": 11.8, "mean_absolute_difference_in_changes_between_members_as_percent_of_their_mean_size": 60.9}, "B2GP-PLYP-D3(BJ) against ωB97M-V": {"on_each_member's_sign": {"agree": 4, "disagree": 0}, "on_each_pair's_order": {"agree": 4, "disagree": 2}, "mean_difference": 1.31, "mean_absolute_difference_as_percent_of_the_mean_size": 15.9, "mean_absolute_difference_in_changes_between_members_as_percent_of_their_mean_size": 98.8}}}, {"quantity": "the threshold at 0 K of dissociative attachment, with the electron on what remains, in eV", "methods_and_checks": ["A threshold is the least energy that an electron has to bring for the parts at rest, with no barrier or resonance calculated, and a negative one means that the step gives out energy. Single points in PySCF, in a triple-zeta basis with diffuse functions (quadruple zeta for CCSD(T)), on ωB97X-D3(BJ) structures, with a shared spin–orbit shift and, unless the value is vertical, zero-point energy. A member may never have been made. Each ion has the lowest form that any start reached. Other isomers weren't searched for, and may lie lower. Thresholds of attachment aren't checked against measurements."], "members": [{"member": "e⁻ + Cr(CO)4(NH3) → Cr(CO)4⁻ + NH3", "note": "In the reference determinant of B2GP-PLYP-D3(BJ), Cr(CO)4⁻ is a mixture of spins (⟨S²⟩ is 0.96, against 0.75 for a pure doublet), which makes B2GP-PLYP-D3(BJ) less sure.", "ωB97M-V": -0.23, "PBE0-D3(BJ)": -0.44, "r²SCAN-D4": -0.59, "B2GP-PLYP-D3(BJ)": -0.15}, {"member": "e⁻ + W(CO)4(NH3) → W(CO)4⁻ + NH3", "ωB97M-V": -0.34, "PBE0-D3(BJ)": -0.49, "r²SCAN-D4": -0.6, "B2GP-PLYP-D3(BJ)": -0.37}, {"member": "e⁻ + Fe(CO)4(NH3) → Fe(CO)4⁻ + NH3", "note": "The double hybrid lies 1.25 eV outside the other functionals' range for this value. Either side may be wrong, as where one determinant describes a species badly. In the reference determinant of B2GP-PLYP-D3(BJ), Fe(CO)4⁻ is a mixture of spins (⟨S²⟩ is 1.73, against 0.75 for a pure doublet), which makes B2GP-PLYP-D3(BJ) less sure.", "ωB97M-V": -1.05, "PBE0-D3(BJ)": -1.27, "r²SCAN-D4": -1.45, "B2GP-PLYP-D3(BJ)": 0.2}, {"member": "e⁻ + Ru(CO)4(NH3) → Ru(CO)4⁻ + NH3", "ωB97M-V": -0.81, "PBE0-D3(BJ)": -1.02, "r²SCAN-D4": -1.16, "B2GP-PLYP-D3(BJ)": -1.04}], "agreement": {"margin": 0.05, "all methods": {"on_each_member's_sign": {"agree": 3, "disagree": 1}, "on_each_pair's_order": {"agree": 2, "disagree": 3, "too_close_to_tell": 1}}, "PBE0-D3(BJ) against ωB97M-V": {"on_each_member's_sign": {"agree": 4, "disagree": 0}, "on_each_pair's_order": {"agree": 5, "disagree": 0, "too_close_to_tell": 1}, "mean_difference": -0.197, "mean_absolute_difference_as_percent_of_the_mean_size": 32.5, "mean_absolute_difference_in_changes_between_members_as_percent_of_their_mean_size": 7.2}, "r²SCAN-D4 against ωB97M-V": {"on_each_member's_sign": {"agree": 4, "disagree": 0}, "on_each_pair's_order": {"agree": 5, "disagree": 0, "too_close_to_tell": 1}, "mean_difference": -0.342, "mean_absolute_difference_as_percent_of_the_mean_size": 56.4, "mean_absolute_difference_in_changes_between_members_as_percent_of_their_mean_size": 14.7}, "B2GP-PLYP-D3(BJ) against ωB97M-V": {"on_each_member's_sign": {"agree": 3, "disagree": 1}, "on_each_pair's_order": {"agree": 3, "disagree": 3}, "mean_difference": 0.268, "mean_absolute_difference_as_percent_of_the_mean_size": 65.4, "mean_absolute_difference_in_changes_between_members_as_percent_of_their_mean_size": 155.3}}}]}